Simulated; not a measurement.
{"formula": "Ca2Hf7O16", "space_group": "R-3", "property": "refractive index and optical absorption", "method": {"name": "r²SCAN by independent particles, moved to HSE06's gap, without excitons, local fields, phonons or spin–orbit coupling", "program": "dft", "known_error": "In our tests on 54 crystals with direct gaps over 1.2 eV, it missed the refractive index measured below the gap by 3% on average, while Abbe numbers were about a quarter too high, and absorption near the edge was often only half the measured."}, "notes": ["The remaining notes are on the crystal's structure and ground state.", "The gap in r²SCAN is typically 20 to 30% too narrow, by our tests."], "structure": {"cell": {"a": 6.327, "c": 26.355}, "sites": [["Ca", "6c", 0, 0, 0.3333], ["Hf", "3a", 0, 0, 0], ["Hf", "18f", 0.0016, 0.3725, 0.8859], ["O", "6c", 0, 0, 0.238], ["O", "6c", 0, 0, 0.4263], ["O", "18f", 0.0077, 0.2882, 0.9596], ["O", "18f", 0.0135, 0.2877, 0.1361]], "relaxed_in": "r²SCAN", "starting_structure": "a calculated one from the Materials Project"}, "values": {"refractive_index_at_long_wavelengths": 2.01, "electronic_permittivity": 4.02, "refractive_index_at_589_nm": 2.04, "refractive_index_at_589_nm_by_polarisation": {"across c": 2.03, "along c": 2.06}, "birefringence_at_long_wavelengths": 0.026, "birefringence_at_589_nm": 0.028, "abbe_number": 48, "onset_of_direct_absorption_at_1_per_μm_eV": 6.2, "onset_above_band_gap_eV": 0.23, "onset_of_direct_absorption_at_10_per_μm_eV": 6.57, "direct_absorption_at_589_nm_per_μm": 0, "efficiency_of_an_ideal_solar_cell_0.5_μm_thick_by_direct_absorption_percent": 0.0}, "ground_state": {"method": "r²SCAN", "program": "dft", "energy_above_hull_meV_per_atom": 3, "magnetic_order": "none"}, "notes_on_the_results": {"notes": ["Every transition is moved up by 1.01 eV, which makes the least direct gap 6.00 eV, as in HSE06. The band gap in HSE06 is 5.97 eV, and without phonons nothing is absorbed between the two.", "The transition across r²SCAN's least direct gap, at Γ, is forbidden or nearly so: its Kane energy 2|p|²/m is under 0.01 eV. The first transition at that point whose mean Kane energy is 1 eV or more lies 0.21 eV higher.", "The polarisations' onsets lie close together: their spread, from where one reaches 1 per μm to where all do, is 0.04 eV.", "Up to 13 eV, the mean ε₂, smoothed, has a peak of 6.8 at 10.0 eV.", "The onsets share the error of HSE06's gap. In our tests on crystals other than halides to which it gave 4 to 6 eV, HSE06 missed 14 measured band gaps by 0.4 eV on average, nearly always too narrow, and 28 edges of absorption by as much, either way."]}, "run_times": {"this_property": ["HSE06 single point with band energies (25 atoms, 25 k-points, bands at 2 k-points): 58 s on 16 vCPUs (AMD EPYC).", "r²SCAN single point with independent-particle optics, 2 runs (25 atoms, 81 k-points): 50 s (1 k-point for the optics, 90 empty bands) and 19 min (114 empty bands) on 4 vCPUs (AMD EPYC).", "Together these used 95 vCPU-minutes."]}}